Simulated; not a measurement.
{"formula": "RbNa3Ag2As2", "space_group": "Pm", "property": "band gap", "method": {"name": "HSE06, without phonons or spin–orbit coupling, but for the values that name the coupling", "program": "dft", "known_error": "In our tests on 80 compounds of Cu or Ag, HSE06 missed the measured gap by 0.35 eV on average, and was usually too narrow."}, "notes": ["Coordinates of k are in the reciprocal axes of the conventional cell."], "structure": {"cell": {"a": 5.761, "b": 5.662, "c": 6.327, "beta": 102.22}, "sites": [["Rb", "1a", 0, 0, 0], ["Na", "1a", 0.3614, 0, 0.6592], ["Na", "1b", 0.0902, 0.5, 0.3748], ["Na", "1b", 0.7272, 0.5, 0.6866], ["Ag", "2c", 0.5486, 0.2534, 0.1835], ["As", "1a", 0.8013, 0, 0.4734], ["As", "1b", 0.2958, 0.5, 0.8854]], "relaxed_in": "r²SCAN+rVV10", "starting_structure": "a calculated one from the Open Quantum Materials Database"}, "values": {"band_gap_eV": 0.99, "gap_type": "indirect", "valence_top_at": "zone-boundary point k = (0, 0, 0.5)", "conduction_bottom_at": "Γ", "least_direct_gap_eV": 1.57, "least_direct_gap_at": "Γ", "band_gap_with_spin_orbit_eV": 0.98}, "ground_state": {"method": "r²SCAN+rVV10", "program": "dft", "energy_above_hull_meV_per_atom": 50, "band_gap_eV": 0.75, "magnetic_order": "none"}, "notes_on_the_results": {"notes": ["The gap with spin–orbit coupling is HSE06's, less the 0.01 eV that the coupling takes from the gap in r²SCAN on this structure."]}, "run_times": {"this_property": ["HSE06 single point with band energies (8 atoms, 80 k-points, bands at 5 k-points): 53 s on 16 vCPUs (Intel Xeon).", "r²SCAN single point, 2 runs (8 atoms): 10 s (48 k-points) and 22 s (200 k-points) on 4 vCPUs (Intel Xeon).", "r²SCAN single point with band energies (8 atoms, 120 k-points, bands at 208 k-points): 46 s on 16 vCPUs (Intel Xeon).", "r²SCAN single point with band energies (8 atoms, 120 k-points, bands at 21 k-points): 20 s on 4 vCPUs (Intel Xeon).", "r²SCAN+SOC single point with band energies (8 atoms, 80 k-points, with a search for the band edges over many further k-points): 38 s on 16 vCPUs (Intel Xeon).", "Together these used 40 vCPU-minutes.", "Of these, the runs added for a study of the band edges with spin–orbit coupling (methods run: r²SCAN, r²SCAN+SOC) used 26 vCPU-minutes.", "A calculation may also rest on runs that weren't added for it."]}}